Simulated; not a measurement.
{"formula": "Ba5Ho8Zn4O21", "space_group": "I4/m", "property": "Bader charges", "method": {"name": "r²SCAN, with Bader's analysis of the density", "program": "our DFT code", "known_error": "In our tests on ten compounds of lanthanides with 4f in the core, our DFT code's charge on the lanthanide was 0.03 to 0.08 e higher than VASP's, and no other element's differed by more."}, "notes": ["A Bader charge is not an oxidation state: in a salt it's usually smaller, and in an alloy it also counts how the atoms share the space.", "Our own script averages the atoms' charges, and gives any maximum of the density on a bond between two like atoms of a non-metal or metalloid to those atoms.", "The remaining notes are on the crystal's structure and ground state.", "Ho is calculated as trivalent, with its 4f electrons held in the core, so their moment and levels are left out. Its PAW file is pslibrary's, regenerated with an added f projector that was set by agreement with VASP.", "The gap in r²SCAN is usually too narrow, but the 4f levels that are left out, above all Pr's and Tb's, can really lie inside a wide gap, and make the real one narrower still."], "structure": {"cell": {"a": 13.69, "c": 5.68}, "sites": [["Ba", "2a", 0, 0, 0], ["Ba", "8h", 0.1395, 0.4645, 0], ["Ho", "8h", 0.1679, 0.7526, 0], ["Ho", "8h", 0.3574, 0.5881, 0], ["Zn", "8h", 0.0405, 0.2503, 0], ["O", "2b", 0, 0, 0.5], ["O", "8h", 0.0378, 0.629, 0], ["O", "16i", 0.0479, 0.8223, 0.2497], ["O", "16i", 0.1478, 0.2579, 0.2474]], "relaxed_in": "r²SCAN", "starting_structure": "a measured one from the Crystallography Open Database"}, "values": {"mean_charges_e": {"Ba": 1.53, "Ho": 2.14, "Zn": 1.23, "O": -1.42}, "mean_basin_volumes_Å3": {"Ba": 22.9, "Ho": 12.6, "Zn": 9.4, "O": 13.3}}, "ground_state": {"method": "r²SCAN", "program": "our DFT code", "energy_above_hull_meV_per_atom": 0, "magnetic_order_without_4f_moments": "none"}, "run_times": {"this_property": ["Our DFT code, r²SCAN single point with Bader charges (38 atoms, 81 k-points): 23 s on 16 vCPUs (AMD EPYC)."]}}